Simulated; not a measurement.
{"material": "amorphous SiO₂/largely crystalline HfO₂ with an oxide layer of 50% Eu and 50% La", "family": "dipole layers between amorphous silica and largely crystalline hafnia", "design": {"dopant": "La", "codopant": "Eu", "share": 50}, "added_cations_1e14_per_cm2": {"Eu": 3.63, "La": 3.63}, "method": "Learned potentials made this structure. NEP89 quenched the two films, and PET-MAD relaxed them, and then, with every mass set to 25 u, melted the middle of the stack at 5000 K, held it at 3200 K for 4.5 ps, cooled it to 1400 K in 9 ps and then to 100 K, and relaxed it. r²SCAN in VASP at 420 eV (PAW, Γ point, dipole correction) then relaxed it for up to 12 steps, towards 0.12 eV/Å. Atoms tagged 0 stayed where the potentials put them, and those tagged 2 moved as one body. A threshold shift is the vacuum step of a blank, which is the same stack with a layer of HfO₂, less this stack's. The learned potential is poor for open 4f shells, so it melted Y in place of Eu, and only the DFT relaxation tells the two apart. There Eu is trivalent, with its 4f electrons held in the core, so their levels are left out of the gap. Our DFT code has no PAW file of Eu, Gd or Yb with 4f in the core, so VASP calculated these cells. The undoped ones are our DFT code's.", "check_against_measurements": "This method missed its check: for six elements, differences between mean shifts were 0.32 V off, where 0.25 was allowed and predicting no change gives 0.44. That supports a large change's direction, and not its size. The other quantities are unchecked. No measured shift was compared for Eu.", "limits": "There is no silicon channel, gate metal or fixed charge, and the layer was put at the interface by hand. The potentials have no explicit long-range electrostatics. PET-MAD's energies favour large dipoles more than r²SCAN's do, so it probably exaggerates differences between layers. The slab's free faces can set its gap. The melt's height is fixed by an assumed volume for each oxide, which the added thickness mostly repeats.", "note": "This is one small glass. Its step scatters from glass to glass by 0.6 to 1.2 V, depending on the layer, so only the mean of many is a prediction. A state's shares are of its weight inside VASP's PAW spheres, and another division would give other shares.", "zero_of_the_shifts": "The blank only adds HfO₂ to HfO₂, which should shift nothing, yet its vacuum step lies 0.26 ± 0.05 V from that of the stack with no layer, for an unknown cause. So the zero of these shifts is unsure by about that much, and those from the blank were mostly more negative than the measured ones.", "threshold_shift_of_all_cells_V": {"mean": -0.536, "standard_error": 0.068, "cells": 127, "mean_from_the_stack_with_no_layer": -0.275}, "r2SCAN": {"vacuum_step_hafnia_less_silica_eV": -1.801, "slab_gap_eV": 3.794, "highest_filled_state_shares": {"O": 0.93, "Si": 0.0, "Hf": 0.0, "La": 0.01, "Eu": 0.06}, "lowest_empty_state_shares": {"O": 0.12, "Si": 0.0, "Hf": 0.86, "La": 0.0, "Eu": 0.01}, "threshold_shift_V": -0.04, "largest_force_left_eV_per_angstrom": 0.183, "dopants": {"Eu": {"effective_coordination_number": 5.35, "oxygen_bond_angstrom": 2.294, "share_of_its_oxygens_on_Si": 0.44, "share_of_its_oxygens_on_Hf": 0.61}, "La": {"effective_coordination_number": 5.68, "oxygen_bond_angstrom": 2.448, "share_of_its_oxygens_on_Si": 0.42, "share_of_its_oxygens_on_Hf": 0.63}}, "Si_O_Si_bridges": 42, "oxygens_on_one_Si": 12, "O_O_bonds": 0}, "structure_from_the_learned_potentials": {"cell_angstrom": [10.5, 10.5, 29.0], "elements": "O Si O Si O O Si Si O Si O Si O O O O Si O O O O Si Si O O O Si O O O O O Si O O O O Si O O O O Si O O Si Si Si O O O Si O O Si O O O O O O Si Si O O O O O Si Si Si Si O Hf O O Hf O O O Hf Hf O O O Hf O Hf O Hf O O Hf O O O O Hf O O O O O Hf Hf O O Hf Hf O O Hf Hf O Hf O O Hf O O O O O O O O Hf O Hf O Hf O O O O O O Hf O O O Hf Hf Hf La O Eu Eu O La La O O La O O O O O Eu O O Eu O", "tags": "00111000011111000101011110011001010101110110101111110011011000000000001111222222211212111121222212111111212122222222212111122221112212121111211111111111111111111111", "positions_angstrom": [[10.264, 2.8, 5.375], [2.263, 7.018, 6.92], [10.345, 7.731, 12.68], [5.948, 7.264, 13.908], [3.552, 8.269, 10.745], [3.798, 2.827, 8.165], [10.419, 5.594, 7.415], [8.931, 3.667, 5.884], [3.517, 6.931, 5.917], [0.852, 9.045, 12.601], [4.805, 1.114, 10.07], [4.196, 2.574, 9.724], [7.897, 1.803, 12.121], [5.974, 9.245, 10.563], [2.628, 7.058, 8.5], [5.298, 7.05, 7.741], [6.586, 6.3, 8.333], [10.468, 10.267, 13.255], [7.691, 7.498, 8.398], [9.236, 6.562, 10.595], [1.378, 5.684, 6.737], [0.714, 1.144, 13.683], [4.814, 8.829, 11.645], [8.94, 2.864, 9.888], [10.03, 0.766, 10.466], [4.754, 1.205, 6.223], [3.985, 2.627, 6.56], [7.48, 0.726, 9.793], [3.963, 3.288, 16.085], [5.816, 10.239, 8.194], [1.142, 0.468, 6.006], [5.706, 4.862, 12.266], [9.658, 3.0, 8.446], [4.368, 2.378, 13.005], [2.437, 2.69, 6.012], [2.371, 3.874, 13.322], [10.167, 6.987, 8.192], [5.296, 5.076, 10.733], [3.826, 5.692, 10.452], [5.403, 7.518, 12.4], [7.506, 3.908, 5.098], [1.117, 9.358, 11.022], [6.018, 0.093, 9.707], [3.308, 9.922, 7.316], [8.592, 1.629, 15.888], [5.055, 7.336, 6.153], [0.2, 9.934, 9.823], [9.071, 7.493, 9.248], [6.416, 5.888, 9.881], [4.712, 10.102, 12.603], [9.398, 9.004, 9.617], [0.011, 6.454, 11.64], [1.452, 8.335, 6.412], [1.031, 9.946, 8.412], [2.852, 6.946, 10.12], [2.96, 2.827, 10.765], [5.306, 8.948, 5.93], [1.42, 6.578, 10.84], [6.048, 5.365, 17.901], [5.923, 6.235, 5.288], [10.247, 4.506, 8.598], [1.723, 9.815, 6.99], [6.281, 4.722, 5.859], [6.855, 5.044, 7.348], [4.933, 3.802, 5.931], [8.547, 2.899, 7.267], [9.44, 5.187, 6.194], [0.447, 2.175, 7.86], [0.943, 2.064, 6.291], [4.836, 10.209, 6.888], [2.888, 2.61, 12.384], [8.572, 1.485, 10.686], [7.682, 8.558, 16.816], [10.308, 1.502, 16.606], [0.721, 6.377, 23.839], [0.716, 8.818, 23.9], [9.47, 2.43, 23.478], [2.466, 6.426, 21.88], [4.216, 6.376, 23.837], [2.468, 1.178, 21.896], [2.466, 7.672, 23.469], [0.588, 4.185, 18.361], [3.875, 1.836, 18.541], [9.467, 9.151, 22.087], [9.568, 0.134, 18.127], [5.969, 2.43, 23.478], [4.289, 4.984, 20.22], [5.824, 1.077, 19.625], [0.404, 8.678, 16.285], [2.746, 6.427, 19.72], [5.964, 6.43, 21.879], [6.584, 3.372, 14.502], [0.72, 5.013, 22.362], [2.467, 3.896, 22.081], [7.718, 8.819, 23.902], [0.718, 3.575, 23.896], [7.825, 0.325, 20.157], [9.467, 7.674, 23.47], [10.326, 2.475, 13.769], [4.411, 7.461, 19.55], [7.462, 7.655, 19.68], [3.86, 9.422, 16.49], [9.79, 8.222, 19.081], [9.252, 6.383, 19.761], [4.218, 10.265, 22.378], [7.744, 5.156, 20.28], [9.47, 6.426, 21.883], [0.557, 4.32, 14.432], [7.719, 10.266, 22.38], [5.969, 3.901, 22.083], [7.719, 1.133, 23.855], [2.468, 2.428, 23.478], [0.718, 10.265, 22.379], [9.471, 3.896, 22.079], [7.721, 5.013, 22.36], [0.721, 1.131, 23.855], [4.216, 8.817, 23.898], [9.711, 1.358, 19.794], [4.219, 1.131, 23.854], [2.442, 5.003, 18.254], [2.019, 7.783, 18.493], [6.348, 2.656, 18.643], [6.178, 10.165, 18.271], [5.969, 9.155, 22.091], [7.721, 3.575, 23.893], [5.968, 1.182, 21.896], [5.967, 7.673, 23.469], [4.131, 0.088, 20.319], [8.006, 9.239, 18.616], [0.709, 10.466, 20.215], [4.217, 5.012, 22.361], [2.467, 9.151, 22.087], [9.581, 5.479, 17.976], [9.469, 1.177, 21.897], [1.685, 0.55, 17.852], [7.716, 6.378, 23.833], [1.299, 0.935, 15.218], [2.443, 1.112, 19.74], [0.626, 5.447, 20.159], [9.136, 4.713, 15.036], [4.217, 3.574, 23.894], [0.772, 9.184, 18.109], [5.805, 9.557, 16.298], [5.963, 6.264, 19.675], [7.614, 3.583, 16.696], [0.729, 3.359, 16.452], [6.036, 1.086, 13.429], [4.6, 4.284, 14.234], [2.142, 8.726, 13.472], [9.261, 7.104, 15.411], [7.962, 4.277, 12.909], [6.2, 8.747, 14.542], [7.36, 6.472, 13.998], [2.612, 7.738, 15.404], [9.483, 2.698, 18.289], [1.003, 2.601, 19.75], [5.377, 3.608, 10.044], [1.945, 1.332, 12.654], [4.733, 6.498, 14.728], [4.421, 3.927, 18.093], [10.322, 5.147, 12.571], [0.994, 6.098, 15.171], [3.346, 1.186, 16.298], [5.52, 0.83, 15.564]]}, "structure_after_r2SCAN": {"cell_angstrom": [10.5, 10.5, 29.0], "elements": "O Si O Si O O Si Si O Si O Si O O O O Si O O O O Si Si O O O Si O O O O O Si O O O O Si O O O O Si O O Si Si Si O O O Si O O Si O O O O O O Si Si O O O O O Si Si Si Si O Hf O O Hf O O O Hf Hf O O O Hf O Hf O Hf O O Hf O O O O Hf O O O O O Hf Hf O O Hf Hf O O Hf Hf O Hf O O Hf O O O O O O O O Hf O Hf O Hf O O O O O O Hf O O O Hf Hf Hf La O Eu Eu O La La O O La O O O O O Eu O O Eu O", "tags": "00111000011111000101011110011001010101110110101111110011011000000000001111222222211212111121222212111111212122222222212111122221112212121111211111111111111111111111", "positions_angstrom": [[10.264, 2.8, 5.375], [2.263, 7.018, 6.92], [10.376, 7.694, 12.628], [6.181, 7.305, 13.736], [3.612, 8.242, 10.655], [3.798, 2.827, 8.165], [10.419, 5.594, 7.415], [8.931, 3.667, 5.884], [3.517, 6.931, 5.917], [0.911, 8.992, 12.556], [4.918, 1.161, 10.088], [4.277, 2.598, 9.699], [7.955, 1.702, 12.072], [6.041, 9.355, 10.659], [2.628, 7.058, 8.5], [5.298, 7.05, 7.741], [6.586, 6.3, 8.333], [10.51, 10.222, 13.169], [7.691, 7.498, 8.398], [9.264, 6.516, 10.572], [1.378, 5.684, 6.737], [0.752, 1.122, 13.535], [4.811, 8.798, 11.606], [8.975, 2.852, 9.901], [10.105, 0.747, 10.46], [4.754, 1.205, 6.223], [3.985, 2.627, 6.56], [7.58, 0.702, 9.689], [4.027, 3.186, 15.99], [5.816, 10.239, 8.194], [1.142, 0.468, 6.006], [5.807, 4.782, 12.21], [9.658, 3.0, 8.446], [4.458, 2.258, 13.042], [2.437, 2.69, 6.012], [2.472, 3.795, 13.311], [10.167, 6.987, 8.192], [5.36, 5.065, 10.702], [3.874, 5.662, 10.449], [5.466, 7.473, 12.29], [7.506, 3.908, 5.098], [1.184, 9.301, 10.983], [6.094, 0.121, 9.685], [3.308, 9.922, 7.316], [8.798, 1.558, 15.769], [5.055, 7.336, 6.153], [0.236, 9.898, 9.821], [9.071, 7.48, 9.248], [6.451, 5.932, 9.887], [4.565, 9.981, 12.64], [9.419, 8.977, 9.662], [0.048, 6.401, 11.593], [1.452, 8.335, 6.412], [1.031, 9.946, 8.412], [2.891, 6.904, 10.095], [3.089, 2.852, 10.778], [5.306, 8.948, 5.93], [1.467, 6.544, 10.825], [6.28, 5.225, 17.783], [5.923, 6.235, 5.288], [10.247, 4.506, 8.598], [1.723, 9.815, 6.99], [6.281, 4.722, 5.859], [6.855, 5.044, 7.348], [4.933, 3.802, 5.931], [8.547, 2.899, 7.267], [9.44, 5.187, 6.194], [0.447, 2.175, 7.86], [0.943, 2.064, 6.291], [4.836, 10.209, 6.888], [3.002, 2.538, 12.374], [8.641, 1.438, 10.64], [7.886, 8.399, 16.632], [10.47, 1.354, 16.516], [0.926, 6.222, 23.679], [0.92, 8.664, 23.74], [9.675, 2.276, 23.318], [2.671, 6.272, 21.72], [4.421, 6.221, 23.677], [2.672, 1.024, 21.736], [2.671, 7.518, 23.309], [0.784, 4.013, 18.27], [4.113, 1.603, 18.405], [9.672, 8.996, 21.927], [9.751, -0.034, 17.993], [6.174, 2.276, 23.318], [4.482, 4.864, 20.099], [6.02, 0.867, 19.461], [0.592, 8.617, 16.144], [2.934, 6.279, 19.57], [6.169, 6.276, 21.72], [6.751, 3.409, 14.537], [0.924, 4.859, 22.202], [2.672, 3.742, 21.921], [7.923, 8.664, 23.742], [0.923, 3.421, 23.737], [8.034, 0.108, 20.015], [9.672, 7.52, 23.311], [10.392, 2.475, 13.56], [4.596, 7.299, 19.364], [7.656, 7.493, 19.501], [4.103, 9.255, 16.306], [9.973, 8.046, 18.915], [9.443, 6.23, 19.614], [4.422, 10.111, 22.218], [7.933, 5.021, 20.148], [9.675, 6.272, 21.723], [0.684, 4.225, 14.388], [7.924, 10.112, 22.221], [6.174, 3.747, 21.923], [7.924, 0.979, 23.695], [2.673, 2.274, 23.318], [0.922, 10.111, 22.219], [9.676, 3.742, 21.919], [7.926, 4.858, 22.2], [0.926, 0.977, 23.695], [4.421, 8.662, 23.739], [9.906, 1.163, 19.664], [4.424, 0.976, 23.694], [2.613, 4.851, 18.149], [2.198, 7.616, 18.332], [6.579, 2.465, 18.572], [6.408, 10.003, 18.079], [6.174, 9.0, 21.931], [7.926, 3.421, 23.733], [6.173, 1.028, 21.736], [6.172, 7.518, 23.309], [4.331, -0.106, 20.183], [8.206, 9.065, 18.441], [0.911, 10.283, 20.066], [4.422, 4.858, 22.202], [2.672, 8.997, 21.928], [9.75, 5.26, 17.897], [9.673, 1.023, 21.737], [1.885, 0.361, 17.704], [7.921, 6.224, 23.673], [1.364, 0.907, 15.058], [2.651, 0.911, 19.57], [0.817, 5.282, 20.034], [9.28, 4.69, 14.965], [4.422, 3.419, 23.734], [0.948, 9.021, 17.98], [6.032, 9.411, 16.125], [6.161, 6.138, 19.542], [7.881, 3.567, 16.652], [0.859, 3.247, 16.344], [6.156, 0.829, 13.302], [4.76, 4.283, 14.208], [2.178, 8.624, 13.432], [9.44, 7.1, 15.116], [8.104, 4.142, 12.857], [6.541, 8.834, 14.264], [7.569, 6.478, 13.738], [2.787, 7.595, 15.309], [9.699, 2.524, 18.215], [1.249, 2.403, 19.597], [5.466, 3.642, 9.931], [2.012, 1.274, 12.535], [5.032, 6.609, 14.705], [4.63, 3.743, 18.0], [10.405, 5.106, 12.538], [1.153, 6.007, 15.046], [3.506, 1.033, 16.07], [5.736, 0.707, 15.49]]}, "run_times": ["melt and quench of 2 cells with the learned potential PET-MAD, 64 runs (164 atoms): 2,066 to 4,894 s each on 4 vCPUs (AMD EPYC, Intel Xeon).", "r²SCAN relaxation in VASP, 127 runs (164 atoms): 2,316 to 6,812 s each on 16 vCPUs (AMD EPYC, Intel Xeon).", "HSE06 single point in VASP, 4 runs (164 atoms): 1,960 to 2,099 s each on 16 vCPUs (AMD EPYC)."]}